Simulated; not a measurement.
{"material": "Fm-3m Co(100) on Cmcm HfSi₂(010)", "family": "joints between two conductors", "design": {"substrate": "HfSi2", "film": "Co Fm-3m", "fit": 1}, "method": "One abrupt interface between two stoichiometric slabs in vacuum, at 0 K, with the film strained to the substrate. Each crystal was relaxed beforehand in r²SCAN+rVV10 in VASP. The learned potential PET-MAD ranked its faces and endings, and with D3 chose the arrangement, and but for a ferromagnet set the film's thinning and inner displacements and each slab's far face, which DFT holds as they are. r²SCAN+rVV10 in our DFT code (PAW, 480 eV, dipole correction) relaxed up to 6 Å on each side of the interface, and the same atoms of each slab alone, for up to three pairs of endings. The values are those of the pair with the highest work of separation less what its two cuts cost in the potential.", "check_against_measurements": {"summary": "The works were compared with published values for 30 pairs. The 6 pairs of solid elements, whose values rest on estimated surface energies, were 0.27 J/m² off (root mean square), but the 24 of a metal on a carbide, nitride or boride, mostly measured as liquid drops and then raised by 28% (the median by which the solid metals' calculated surface energies exceed their liquids' measured surface tensions), were 1.3 J/m² too high on average, and their differences hardly beat predicting none (1.15 against 1.26 J/m²). The work functions of 41 faces, nearly all of elements, were 0.31 eV off, and 0.11 eV too low on average. Works between other compounds, and the distance, are unchecked. About a fifth of the library was added after this comparison: most of its magnets, ordered alloys and semimetals, every crystal of over 24 atoms, and those with Pr, Nd or a noble gas.", "properties": {"work of separation": {"bar": "missed, with an error in a change of 1.18 J/m², against a bar of 0.45 and 1.44 for predicting no change", "least_change_taken_as_resolved": "1.45 J/m²"}, "contact potential": {"bar": "missed, with an error in a change of 0.41 eV, against a bar of 0.30 and 0.82 for predicting no change", "least_change_taken_as_resolved": "0.45 eV"}}}, "warnings": ["Nothing tests whether the two crystals would react, or whether this interface could be grown. Other faces, endings or oxygen contents can give very different values."], "caution": "Some of these results are doubtful; see the notes after them.", "substrate": {"formula": "HfSi2", "space_group": "Cmcm", "lattice_lengths_A": [3.649, 14.542, 3.638], "face": "(010)", "cells_in_the_ending": 1, "outer_planes_before_relaxing": "Si, Hf at 0.8 Å, Si₂ at 2.9 Å", "bare_work_function_eV": 4.34}, "film": {"formula": "Co", "space_group": "Fm-3m", "lattice_lengths_A": [3.502, 3.502, 3.502], "face": "(100)", "cells_in_the_ending": 1, "outer_planes_before_relaxing": "Co, Co at 1.8 Å", "bare_work_function_eV": 4.28}, "fit": "2 cells of Co(100) on 1 of HfSi₂(010), with [010] along [001], in 13.3 Å² and 26 atoms; the film is strained by +4.2% and +3.9% in the plane and −4.5% along its normal", "values": {"work_of_separation_J_per_m2": 5.29, "shortest_distance_across_A": 2.33, "contact_potential_eV": -0.06}, "standard_errors": {"work_of_separation_J_per_m2": 0.07, "contact_potential_eV": 0.54, "shortest_distance_across_A": 0.01}, "definitions": {"work_of_separation_J_per_m2": "The energy to part the interface into two relaxed slabs, with the film still strained.", "shortest_distance_across_A": "The shortest distance between an atom of the substrate and one of the film.", "contact_potential_eV": "The film's work function less the substrate's, on the bare faces that join.", "standard_errors": "Rough allowances for tied endings, a field in a slab or charge in r²SCAN's bands. They aren't statistical, and leave out the method's own error."}, "search": ["the learned potential PET-MAD, with D3's dispersion, relaxed 30 placings of 3 pairs of endings, and has a work of separation of 6.55 J/m² for this one", "HfSi₂ ends, before relaxing and in one cell of its face, in Si, Hf at 0.8 Å, Si₂ at 2.9 Å", "the potential has no spin, and was given Ni in place of Co", "in the search, ferromagnetic Co kept its bulk's structure throughout"], "other_endings": ["in the same DFT with HfSi₂ ending in Si₂, Hf at 2.1 Å, Si at 2.9 Å, which ranks 0.00 J/m² behind: contact potential −1.14 eV and work of separation 5.43 J/m²", "in the same DFT with HfSi₂ ending in Hf, Si at 0.8 Å, Si at 2.3 Å, which ranks 1.05 J/m² behind: contact potential +0.53 eV and work of separation 4.39 J/m²", "another pair of endings ties with the first, in this ranking or in the potential's alone, so its values could have come first"], "bonding": "shortest distance across 2.33 Å (Co–Si, the film's atom first); contacts within 1.17 times their covalent radii and 0.7 Å of both atoms' shortest: Co–Si 30.1 per nm² at 2.33 Å, Co–Hf 30.1 per nm² at 2.93–2.94 Å", "structure": {"cell_A": [[3.638, 0.0, 0.0], [0.0, 3.65, 0.0], [0.0, 0.0, 38.4]], "symbols": "Si Hf Si Si Hf Si Si Hf Si Si Hf Si Co Co Co Co Co Co Co Co Co Co Co Co Co Co", "substrate_atoms": 12, "positions_from_the_learned_potential_A": [[2.73, 1.82, 7.01], [0.91, 3.65, 7.71], [0.91, 1.83, 9.78], [2.73, 0.0, 9.79], [2.73, 1.82, 11.9], [0.91, 0.0, 12.66], [2.73, 3.65, 14.21], [0.91, 1.82, 14.97], [0.91, 0.0, 17.07], [2.73, 1.83, 17.07], [2.73, 0.0, 19.15], [0.91, 1.83, 20.04], [0.91, 0.0, 31.39], [0.91, 1.83, 29.72], [0.91, 0.0, 28.04], [0.91, 1.83, 26.37], [0.91, 0.0, 24.7], [0.91, 1.83, 23.02], [0.91, 0.0, 21.35], [2.73, 1.83, 31.39], [2.73, 0.0, 29.72], [2.73, 1.83, 28.04], [2.73, 0.0, 26.37], [2.73, 1.83, 24.7], [2.73, 0.0, 23.02], [2.73, 1.83, 21.35]], "relaxed_positions_A": [[2.73, 1.82, 7.01], [0.91, 3.65, 7.71], [0.91, 1.83, 9.78], [2.73, 0.0, 9.79], [2.73, 1.82, 11.9], [0.91, 0.0, 12.66], [2.73, 3.65, 14.21], [0.91, 1.82, 14.97], [0.91, 0.0, 17.07], [2.73, 1.83, 17.08], [2.73, 0.0, 19.16], [0.91, 1.82, 20.0], [0.91, 0.0, 31.35], [0.91, 1.83, 29.68], [0.91, 0.0, 28.01], [0.91, 1.83, 26.33], [0.91, 0.0, 24.7], [0.91, 1.83, 23.05], [0.91, 0.0, 21.46], [2.73, 1.83, 31.35], [2.73, 0.0, 29.68], [2.73, 1.83, 28.01], [2.73, 0.0, 26.33], [2.73, 1.83, 24.7], [2.73, 0.0, 23.02], [2.73, 1.83, 21.46]], "largest_force_eV_per_A": 0.05}, "notes_on_the_results": {"known_limit": "Where a line on other endings gives only their values, their warnings weren't printed. Such an ending may have a field, charge in its bands, next to no gap or rearranged atoms, as about half of those in a test of junctions did. "}, "run_times": ["structure search with the learned potential PET-MAD and D3 (26 atoms): 68 s on 16 vCPUs (Intel Xeon).", "r²SCAN+rVV10 relaxation of a slab in our DFT code, 7 runs (12 to 26 atoms): 29 to 279 s each on 16 vCPUs (AMD EPYC, Intel Xeon).", "r²SCAN+rVV10 single point of a slab in our DFT code, 7 runs (12 to 26 atoms): 9 to 317 s each on 16 vCPUs (AMD EPYC, Intel Xeon)."]}